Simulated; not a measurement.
{"formula": "YNiC2", "space_group": "Amm2", "property": "formation and cohesive energy", "units": {"formation energy": "eV per atom", "cohesive energy": "eV per atom"}, "notes": ["These energies are for 0 K, without zero-point motion, and without spin–orbit coupling unless their method names it.", "The starting structure is a calculated one from the Materials Project, with 4 atoms in the primitive cell.", "A method without structure_from relaxed the crystal itself. Its time sums all of its runs on this crystal, with any search of magnetic orders. A method with structure_from starts from that ground state, whose runs its time leaves out, and so does one with relaxed_again_from, which then relaxes the crystal by its own method. Runs on elements and free atoms, which many crystals share, are mostly left out too. Machines differ, so like runs' times can differ severalfold. K-points are counted before symmetry."], "notes_on_several_methods": [{"methods": ["B3LYP", "HSE06", "HSE06+D3", "HSEsol", "PBE0", "r²SCAN0", "r²SCANh"], "note": "Elemental Ni's magnetic order and energy are in doubt, since its d orbitals have several states. In our tests in HSE06, a ferromagnet of lower symmetry lay 0.05 eV per atom below the cubic one that was compared."}], "calculated": {"the local density approximation": [{"method": "LDA", "program": "our DFT code", "notes": ["Its PAW files were made for PBE, and in tests two programs' LDA formation energies typically differed by 0.01 eV per atom, and by 0.02 in oxides."], "values": {"formation energy": -0.438}, "vCPU_hours": 0.15, "longest_run": "Our DFT code, LDA relaxation (4 atoms, 900 k-points, 6 steps): 30 s on 4 vCPUs (Intel Xeon)"}], "GGAs": [{"method": "BLYP", "program": "our DFT code", "values": {"formation energy": -0.352}, "vCPU_hours": 0.18, "longest_run": "Our DFT code, BLYP relaxation (4 atoms, 800 k-points, 6 steps): 32 s on 4 vCPUs (Intel Xeon)"}, {"method": "PBE", "program": "our DFT code", "values": {"formation energy": -0.346}, "vCPU_hours": 0.16, "longest_run": "Our DFT code, PBE single point with band energies (4 atoms, 972 k-points, bands at 662 k-points): 34 s on 4 vCPUs (Intel Xeon)"}, {"method": "PBEsol", "program": "our DFT code", "values": {"formation energy": -0.406}, "vCPU_hours": 0.22, "longest_run": "Our DFT code, PBEsol relaxation (4 atoms, 800 k-points, 6 steps): 31 s on 4 vCPUs (Intel Xeon)"}, {"method": "revPBE", "program": "our DFT code", "values": {"formation energy": -0.313}, "vCPU_hours": 0.15, "longest_run": "Our DFT code, revPBE relaxation (4 atoms, 800 k-points, 6 steps): 32 s on 4 vCPUs (Intel Xeon)"}, {"method": "RPBE", "program": "our DFT code", "values": {"formation energy": -0.303}, "vCPU_hours": 0.13, "longest_run": "Our DFT code, RPBE single point with band energies (4 atoms, 972 k-points, bands at 662 k-points): 37 s on 4 vCPUs (Intel Xeon)"}], "GGAs with dispersion forces": [{"method": "BEEF-vdW", "program": "VASP 6.6.1", "values": {"formation energy": -0.33}}, {"method": "optB86b-vdW", "program": "VASP 6.6.1", "values": {"formation energy": -0.426}}, {"method": "PBE+D3", "program": "our DFT code", "values": {"formation energy": -0.376}, "vCPU_hours": 0.15, "longest_run": "Our DFT code, PBE+D3 relaxation (4 atoms, 4,500 k-points, 5 steps): 19 s on 16 vCPUs (Intel Xeon)"}, {"method": "rev-vdW-DF2", "program": "VASP 6.6.1", "values": {"formation energy": -0.421}}, {"method": "revPBE+D3", "program": "our DFT code", "values": {"formation energy": -0.368}, "vCPU_hours": 0.17, "longest_run": "Our DFT code, revPBE+D3 single point with band energies (4 atoms, 972 k-points, bands at 674 k-points): 33 s on 4 vCPUs (Intel Xeon)"}, {"method": "rVV10", "program": "VASP 6.6.1", "values": {"formation energy": -0.329}}, {"method": "vdW-DF-cx", "program": "VASP 6.6.1", "values": {"formation energy": -0.44}}, {"method": "vdW-DF2", "program": "VASP 6.6.1", "values": {"formation energy": -0.341}}, {"method": "vdW-DF3-opt2", "program": "VASP 6.6.1", "values": {"formation energy": -0.426}}], "meta-GGAs": [{"method": "LAK", "program": "VASP 6.6.1", "values": {"formation energy": -0.289}, "notes_on_the_results": {"notes": ["Its formation energy is from hcp Y (space group P6_3/mmc, ferromagnetic in LAK, unlike the real metal), ferromagnetic fcc Ni (space group Fm-3m) and graphite (space group P6_3/mmc)."]}}, {"method": "MS2", "program": "VASP 6.6.1", "values": {"formation energy": -0.31}, "notes_on_the_results": {"notes": ["Its formation energy is from hcp Y (space group P6_3/mmc, ferromagnetic in MS2, unlike the real metal), ferromagnetic fcc Ni (space group Fm-3m) and graphite (space group P6_3/mmc)."]}}, {"method": "revTPSS", "program": "VASP 6.6.1", "notes": ["In our tests this functional took one or more elements, which it isn't run on, to energies that seem too low by over 0.1 eV per atom. A compound could do the same."], "values": {"formation energy": -0.402}}, {"method": "r²SCAN", "program": "our DFT code", "values": {"formation energy": -0.437, "cohesive energy": 6.44}, "vCPU_hours": 0.17, "longest_run": "Our DFT code, r²SCAN relaxation (4 atoms, 4,050 k-points, 4 steps): 23 s on 16 vCPUs (AMD EPYC)", "notes_on_the_results": {"notes": ["Its formation energy is from hcp Y (space group P6_3/mmc, ferromagnetic in r²SCAN, unlike the real metal; the moments lower it by about 40 meV per atom), ferromagnetic fcc Ni (space group Fm-3m) and graphite (space group P6_3/mmc)."]}}, {"method": "r²SCAN", "program": "VASP 6.6.1", "values": {"formation energy": -0.433, "cohesive energy": 6.43}, "notes_on_the_results": {"notes": ["Its formation energy is from hcp Y (space group P6_3/mmc, ferromagnetic in r²SCAN, unlike the real metal; the moments lower it by about 40 meV per atom), ferromagnetic fcc Ni (space group Fm-3m) and graphite (space group P6_3/mmc)."]}}, {"method": "r²SCAN+D3", "program": "our DFT code", "values": {"formation energy": -0.448}, "vCPU_hours": 0.2, "longest_run": "Our DFT code, r²SCAN+D3 relaxation (4 atoms, 800 k-points, 5 steps): 30 s on 4 vCPUs (Intel Xeon)", "notes_on_the_results": {"notes": ["Its formation energy is from hcp Y (space group P6_3/mmc, ferromagnetic in r²SCAN+D3, unlike the real metal; the moments lower it by about 40 meV per atom), ferromagnetic fcc Ni (space group Fm-3m) and graphite (space group P6_3/mmc)."]}}, {"method": "r²SCAN+D4", "program": "our DFT code", "values": {"formation energy": -0.444}, "vCPU_hours": 0.13, "longest_run": "Our DFT code, r²SCAN+D4 relaxation (4 atoms, 800 k-points, 6 steps): 14 s on 4 vCPUs (Intel Xeon)", "notes_on_the_results": {"notes": ["Its formation energy is from hcp Y (space group P6_3/mmc, ferromagnetic in r²SCAN+D4, unlike the real metal; the moments lower it by about 40 meV per atom), ferromagnetic fcc Ni (space group Fm-3m) and graphite (space group P6_3/mmc)."]}}, {"method": "r²SCAN+rVV10", "program": "our DFT code", "values": {"formation energy": -0.456, "cohesive energy": 6.62}, "vCPU_hours": 0.22, "longest_run": "Our DFT code, r²SCAN+rVV10 relaxation (4 atoms, 800 k-points, 6 steps): 34 s on 4 vCPUs (Intel Xeon)", "notes_on_the_results": {"notes": ["Its formation energy is from hcp Y (space group P6_3/mmc, ferromagnetic in r²SCAN+rVV10, unlike the real metal; the moments lower it by about 40 meV per atom), ferromagnetic fcc Ni (space group Fm-3m) and graphite (space group P6_3/mmc)."]}}], "hybrid functionals": [{"method": "B3LYP", "program": "our DFT code", "values": {"formation energy": -0.412}, "vCPU_hours": 4.1, "longest_run": "Our DFT code, B3LYP relaxation (4 atoms, 9×9×9 k-mesh, 6 steps): 5.9 min on 16 vCPUs (AMD EPYC)", "notes_on_the_results": {"notes": ["Its formation energy is from hcp Y (space group P6_3/mmc, antiferromagnetic in the lowest state that our search found in B3LYP, unlike the real metal), ferromagnetic fcc Ni (space group Fm-3m) and graphite (space group P6_3/mmc)."]}}, {"method": "HSE06", "program": "our DFT code", "values": {"formation energy": -0.39}, "vCPU_hours": 3.1, "longest_run": "Our DFT code, HSE06 relaxation (4 atoms, 9×9×9 k-mesh, 7 steps): 4.9 min on 16 vCPUs (AMD EPYC)", "notes_on_the_results": {"notes": ["Its formation energy is from hcp Y (space group P6_3/mmc, ferromagnetic in the lowest state that our search found in HSE06, unlike the real metal; the moments lower it by about 50 meV per atom), fcc Ni (space group Fm-3m, antiferromagnetic in the lowest state that our search found in HSE06, unlike the real metal) and graphite (space group P6_3/mmc)."]}}, {"method": "HSE06+D3", "program": "our DFT code", "values": {"formation energy": -0.449}, "vCPU_hours": 2.1, "longest_run": "Our DFT code, HSE06+D3 relaxation (4 atoms, 9×9×9 k-mesh, 7 steps): 3.7 min on 16 vCPUs (AMD EPYC)", "notes_on_the_results": {"notes": ["Its formation energy is from hcp Y (space group P6_3/mmc, antiferromagnetic in the lowest state that our search found in HSE06+D3, unlike the real metal), ferromagnetic fcc Ni (space group Fm-3m) and graphite (space group P6_3/mmc)."]}}, {"method": "HSEsol", "program": "our DFT code", "values": {"formation energy": -0.447}, "vCPU_hours": 2.6, "longest_run": "Our DFT code, HSEsol relaxation (4 atoms, 9×9×9 k-mesh, 7 steps): 4.7 min on 16 vCPUs (AMD EPYC)", "notes_on_the_results": {"notes": ["Its formation energy is from hcp Y (space group P6_3/mmc, ferromagnetic in the lowest state that our search found in HSEsol, unlike the real metal), ferromagnetic fcc Ni (space group Fm-3m) and graphite (space group P6_3/mmc)."]}}, {"method": "PBE0", "program": "our DFT code", "values": {"formation energy": -0.393}, "vCPU_hours": 4.0, "longest_run": "Our DFT code, PBE0 relaxation (4 atoms, 9×9×9 k-mesh, 7 steps): 4.3 min on 16 vCPUs (AMD EPYC)", "notes_on_the_results": {"notes": ["Its formation energy is from hcp Y (space group P6_3/mmc, ferromagnetic in the lowest state that our search found in PBE0, unlike the real metal), fcc Ni (space group Fm-3m, antiferromagnetic in the lowest state that our search found in PBE0, unlike the real metal) and graphite (space group P6_3/mmc)."]}}, {"method": "r²SCAN0", "program": "our DFT code", "values": {"formation energy": -0.408}, "vCPU_hours": 5.2, "longest_run": "Our DFT code, r²SCAN0 relaxation (4 atoms, 9×9×9 k-mesh, 7 steps): 8.6 min on 16 vCPUs (Intel Xeon)", "notes_on_the_results": {"notes": ["Its formation energy is from hcp Y (space group P6_3/mmc, antiferromagnetic in the lowest state that our search found in r²SCAN0, unlike the real metal), fcc Ni (space group Fm-3m, antiferromagnetic in the lowest state that our search found in r²SCAN0, unlike the real metal) and graphite (space group P6_3/mmc)."]}}, {"method": "r²SCANh", "program": "our DFT code", "values": {"formation energy": -0.442}, "vCPU_hours": 4.3, "longest_run": "Our DFT code, r²SCANh single point (4 atoms, 9×9×9 k-mesh, spin-polarised): 6.3 min on 16 vCPUs (Intel Xeon)", "notes_on_the_results": {"notes": ["Its formation energy is from hcp Y (space group P6_3/mmc, ferromagnetic in the lowest state that our search found in r²SCANh, unlike the real metal; the moments lower it by about 75 meV per atom), ferromagnetic fcc Ni (space group Fm-3m) and graphite (space group P6_3/mmc)."]}}]}, "without_a_value": [{"methods": ["AM05 in VASP"], "why": "Our set-up doesn't run it."}, {"methods": ["optB88-vdW in VASP"], "why": "Our set-up doesn't run it."}, {"methods": ["PBE+U in our DFT code"], "why": "Our set-up doesn't run it: PBE+U's Hubbard U and elements' energies were fitted to oxides, and don't hold in an alloy."}, {"methods": ["SCAN in VASP"], "why": "Our set-up doesn't run it."}, {"methods": ["OFR2 in VASP"], "why": "Our set-up doesn't run it."}]}